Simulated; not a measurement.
{"formula": "Hf6AuAl2", "space_group": "P-62m", "property": "relaxed structure and formation energy", "method": {"name": "r²SCAN", "program": "our DFT code", "known_error": "On alloys and other crystals with few anions or none in our tests, it missed measured formation enthalpies by 0.05 eV per atom and volumes by 1.5% on average. Its competing phases and elements may have used any of our builds. Put on one zero, their energies agreed within 0.13 meV per atom in nine of ten, but about one magnetic run in fifty ended in another state."}, "notes": ["A learned potential took the relaxation's first steps, and DFT finished it. No distortion of lower symmetry was looked for, except any that an order of spins or orbitals brings, so the crystal may be unstable against one.", "The values with spin–orbit coupling rest on a further run, with no atom moved. All the others leave it out. In our tests on six compounds, our DFT code and VASP differed by 0.01 eV per atom on average in the coupling's effect on the formation energy.", "The hull is built from a list of measured and predicted phases of these elements, in the same method. Most of those were relaxed by a learned potential and then loosely by DFT, which in a few left the potential's cell as it was.", "In our tests the cohesive energies of 22 transition metals missed by 0.4 eV per atom on average, and a compound carries its elements' errors in proportion.", "The states at the Fermi level are averaged over about 0.1 eV.", "A label such as Hf1 counts that element's sites, in the structure's order.", "The formation energy is relative to hcp Hf, fcc Au and fcc Al.", "Our list of phases has no other structure of this formula, so none was compared."], "structure": {"cell": {"a": 7.939, "c": 3.358}, "sites": [["Hf", "3f", 0.398, 0, 0], ["Hf", "3g", 0.7256, 0, 0.5], ["Au", "1a", 0, 0, 0], ["Al", "2d", "1/3", "2/3", 0.5]], "relaxed_in": "r²SCAN", "before_relaxation": {"source": "a calculated one from the Alexandria database", "space_group": "P-62m", "cell": {"a": 7.987, "c": 3.349}, "sites": [["Hf", "3f", 0.3975, 0, 0], ["Hf", "3g", 0.7228, 0, 0.5], ["Au", "1a", 0, 0, 0], ["Al", "2d", "1/3", "2/3", 0.5]]}}, "values": {"formation_energy_eV_per_atom": -0.359, "energy_above_hull_meV_per_atom": 26, "cohesive_energy_eV_per_atom": 5.78, "band_gap_eV": 0.0, "states_at_fermi_level_per_eV_per_atom": 0.65, "unenhanced_sommerfeld_coefficient_mJ_per_K2_per_mol_of_atoms": 1.54, "density_g_per_cm3": 11.97, "volume_Å3_per_atom": 20.37, "magnetic_order": "none", "formation_energy_with_spin_orbit_eV_per_atom": -0.376, "band_gap_with_spin_orbit_eV": 0.0, "states_at_fermi_level_with_spin_orbit_per_eV_per_atom": 0.66, "dimensions_of_bonding": 3, "is_polar": false, "nearest_neighbours_Å": {"Hf–Au": 2.75, "Hf–Al": 2.91}, "neighbours": {"Hf1": "4 Al at 2.95 Å, 8 Hf (2 at 3.10, 4 at 3.27 and 2 at 3.36 Å) and 1 Au at 3.16 Å", "Hf2": "2 Au at 2.75 Å, 2 Al at 2.91 Å and 8 Hf (2 at 3.10, 4 at 3.27 and 2 at 3.36 Å)", "Au": "9 Hf (6 at 2.75 and 3 at 3.16 Å)", "Al": "9 Hf (3 at 2.91 and 6 at 2.95 Å)"}, "shortest_distances_of_other_pairs_Å": {"Au–Au": 3.36, "Al–Al": 3.36}, "lowest_mixture_of_other_formulas": [{"formula": "Hf4Al3", "space_group": "P6/mmm", "share_of_atoms": 0.518, "formation_energy_eV_per_atom": -0.446, "structure_is_from": "the Materials Project"}, {"formula": "Hf2Au", "space_group": "I4/mmm", "share_of_atoms": 0.333, "formation_energy_eV_per_atom": -0.461, "structure_is_from": "the Materials Project"}, {"formula": "Hf", "share_of_atoms": 0.148}], "energy_above_that_mixture_meV_per_atom": 26}, "repeats": [{"of": "relaxation and ground state", "report": ["VASP relaxed Hf₆AuAl₂ again in r²SCAN, from our DFT code's structure but with its own starting spins, with VASP's own PAW files and energies of the elements. Our DFT code's values are in brackets.", "It has space group P-62m, with a = 7.918 Å (7.939 Å), c = 3.362 Å (3.358 Å), and no atom shifted by more than 0.005 Å within the cell.", "Formation energy: −0.362 eV per atom (−0.359).", "Volume: 20.28 Å³ per atom (20.37).", "Gap: 0.00 eV (0.00)."], "run_times": {"this_calculation": ["The learned potential PET-OMat, finite-difference Hessian to precondition DFT's relaxation, 2 runs (9 atoms): 11 s each on 4 vCPUs (AMD EPYC)."]}}], "notes_on_the_results": {"notes": ["No lower state came from starting with parallel or opposed spins."]}, "run_times": {"relaxation_and_ground_state": ["The learned potential PET-MAD, first guess at the structure, which DFT may not use (9 atoms): 18 s on 4 vCPUs (AMD EPYC).", "Our DFT code, r²SCAN single point, 11 runs (9 atoms): from 14 s (300 k-points, light settings) to 45 s (275 k-points, spin-polarised, light settings) on 4 vCPUs (AMD EPYC), summing to 5.0 min.", "Our DFT code, r²SCAN single point, 2 runs (18 atoms, spin-polarised, light settings): 32 s (150 k-points) and 75 s (198 k-points) on 16 vCPUs.", "Our DFT code, r²SCAN relaxation (9 atoms, 275 k-points, 6 steps): 39 s on 4 vCPUs (AMD EPYC).", "Our DFT code, r²SCAN relaxation (9 atoms, 735 k-points, 4 steps): 14 s on 16 vCPUs (AMD EPYC).", "Our DFT code, r²SCAN single point with band energies (9 atoms, 300 k-points, bands at 144 k-points): 16 s on 16 vCPUs (Intel Xeon).", "Our DFT code, r²SCAN single point with density of states (9 atoms, 144 k-points, 1,152-point k-mesh for the density of states): 28 s on 4 vCPUs (AMD EPYC).", "Our DFT code, r²SCAN+SOC single point with density of states (9 atoms, 144 k-points, 1,152-point k-mesh for the density of states): 46 s on 16 vCPUs (Intel Xeon).", "Together these used 75 vCPU-minutes."]}}